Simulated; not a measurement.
{"formula": "Y3Zr3NbN8", "space_group": "R-3m", "property": "orbital make-up of the electronic states", "method": {"name": "r²SCAN, with Löwdin's projections of the states", "program": "our DFT code", "known_error": "In our tests on 61 crystals, our DFT code and VASP agreed within 0.05 eV on a centre and 1 point on a share nine times in ten, but another choice of orbitals often changes a share by 10 to 60% of itself, and typically moves a centre by 0.1 eV, or by 0.3 for an early metal's d and 0.7 for a metal's p."}, "notes": ["Our DFT code projects the states on free atoms' orbitals, made orthogonal by Löwdin's method, and our own script averages over energy, so counts and shares are approximate.", "A shell's centre is the mean energy of the middle 80% of its filled states, over all its element's atoms, and its marks are the means around their 10% and 90% points. Its count includes its share of the bonds, so a formally empty shell has one too.", "What a shell has below the lowest energy that is counted, as in the 2s bands of N, O and F, is left out, so its count can be short.", "Energies are from the Fermi level, and states are counted down to −12 eV. A shell may have gaps between its marks, so its centre is a mean and needn't be a level. Weight in a distant band can pull a mark far out, and the centre too.", "Densities of states are of both spins, and are converged to about 5%, except beside narrow peaks and in dips. Those at the Fermi level are averaged over about 0.1 eV, so beside a steep edge they take in its tail.", "The rest of the states lies in shells that aren't named, such as most elements' outer s, or in no orbital, as between the atoms. Most metals' empty p shells aren't projected on, so their neighbours' counts and shares take in part of that weight.", "The d shell of Y is wide enough to take in part of the neighbours' states, so its weight in the filled states and at the Fermi level can be too high."], "values": {"filled_shells": {"Y 4d": {"electrons_per_atom": 1.5, "centre_eV": -3.85, "lower_mark_eV": -5.6, "upper_mark_eV": -0.9}, "Zr 4d": {"electrons_per_atom": 2.2, "centre_eV": -4.21, "lower_mark_eV": -5.7, "upper_mark_eV": -1.2}, "Nb 4d": {"electrons_per_atom": 2.9, "centre_eV": -4.91, "lower_mark_eV": -6.0, "upper_mark_eV": -3.2}, "N 2p": {"electrons_per_atom": 4.1, "centre_eV": -4.05, "lower_mark_eV": -5.6, "upper_mark_eV": -2.4}}, "states_at_the_fermi_level_per_eV_per_atom": 0.17, "mean_states_per_eV_per_atom_in_ranges_from_the_fermi_level": {"−1.5 to 0 eV": 0.089, "−0.3 to 0 eV": 0.15, "0 to 0.3 eV": 0.21, "0 to 1.5 eV": 0.34}, "shares_at_the_fermi_level_percent": {"Zr 4d": 40, "Y 4d": 28, "N 2p": 20, "Nb 4d": 9, "the rest": 3}, "states_at_the_fermi_level_per_eV_per_atom_of_its_element": {"Y 4d": 0.24, "Zr 4d": 0.34, "Nb 4d": 0.23, "N 2p": 0.062}}, "structure": {"cell": {"a": 6.517, "c": 16.539}, "sites": [["Y", "9d", 0.5, 0, 0.5], ["Zr", "9e", 0.5, 0, 0], ["Nb", "3a", 0, 0, 0], ["N", "6c", 0, 0, 0.2558], ["N", "18h", 0.1577, 0.8423, 0.0715]], "relaxed_in": "r²SCAN", "starting_structure": "a calculated one from the Alexandria database"}, "ground_state": {"method": "r²SCAN", "program": "our DFT code", "energy_above_hull_meV_per_atom": 54, "magnetic_order": "none"}, "notes_on_the_results": {"notes": ["Within 1.5 eV of the Fermi level the density of states, per eV and atom and averaged over about 0.1 eV, is highest (0.50) at +1.00 eV. Within 1.5 eV of the Fermi level it is lowest (0.003) at the lower end of that range."]}, "run_times": {"this_property": ["Our DFT code, r²SCAN single point with density of states (15 atoms, 7×7×7 k-mesh, 12×12×12 k-mesh for the density of states): 36 s on 16 vCPUs (Intel Xeon)."]}}